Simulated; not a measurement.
{"material": "amorphous Ge₃₁As₁₉Se₅₀", "family": "selector and phase-change alloys", "design": {"base": "Se", "second": "As", "second_percent": 19, "third": "Ge", "third_percent": 31, "fourth": null, "fourth_percent": 0}, "nominal_atomic_percent": {"As": 19.0, "Ge": 31.0, "Se": 50.0}, "method": "One cell of this glass, which learned potentials quenched from the melt and DFT then relaxed. One cell's values scatter about the glass's. The melts were cooled under a load, which was chosen to bring six trial glasses near their measured densities. So fast a quench leaves more disorder than a real glass has, and the composition may really crystallise or unmix. VASP then calculated the cells in r²SCAN+rVV10 at one k-point, without spin. A cell counts as relaxed if no force is over 0.15 eV/Å. A learned potential proposes how the ions follow a strain or a field, and directions in which it slides are pinned. That can leave one cell's modulus a fifth too high. The moduli are Voigt's averages, an upper bound. Neighbours are counted within 0.4 Å of the sum of their covalent radii but not across four-membered rings, and their means are over the atoms. The mean bond length averages each kind of bond's median. The formation energy is from the elements' crystals and molecules, whose runs had their own cutoff and k-meshes, with no correction. The electrons' responses are plain r²SCAN's. The spectrum is of independent electrons on a finer mesh, with the empty bands raised by HSE06's shift. Tauc's line is fitted where α is 100,000 to 400,000 per cm. The index is at 1550 nm, from that spectrum alone. The index leaves out the defects' absorption, below the Tauc gap or under 0.25 eV in r²SCAN. A nearly gapless cell's index can be a fifth from the others'.", "check_against_measurements": {"summary": "Against measurements on chalcogenide films and glasses, this method's mean error, and its root-mean-square error in a change, were: density 3% low and 4% (32 cases, and 1 with no value); Young's modulus 14% low and 20% (32 cases); index 7% high and 11% (18 cases); dielectric constant κ 4% high and 24% (8 cases, and 2 with no value); Tauc gap 22% low and 29% (27 cases). Over amorphous materials of all sorts, they were 1% high and 2% for 50 bond lengths, and 1% high and 13% for 53 coordination numbers. Between like materials the Tauc gap did no better than predicting no change. There were too few cases to judge dielectric constant κ. No formation energy or thermal conductivity was compared.", "properties": {"density": {"bar": "met", "least_change_taken_as_resolved": "10%"}, "Young's modulus": {"bar": "missed, with an error in a change of 20%, against a bar of 13% and 44% for predicting no change", "least_change_taken_as_resolved": "22%"}, "refractive index": {"bar": "missed, with an error in a change of 11%, against a bar of 3.5% and 22% for predicting no change", "least_change_taken_as_resolved": "13%"}, "mean bond length": {"bar": "missed, with an error in a change of 2.7% among films, against a bar of 2% and 22% for predicting no change", "least_change_taken_as_resolved": "4%"}, "mean coordination number": {"bar": "missed, with an error in a change of 13% (15% among films), against a bar of 10% and 69% for predicting no change", "least_change_taken_as_resolved": "17%"}}, "failed": {"Tauc gap, between like materials": "an error in a change of 29%, against a bar of 9% and 24% for predicting no change"}}, "atoms_in_the_cell": {"As": 18, "Ge": 30, "Se": 48}, "density_g_per_cm3": 4.628, "youngs_modulus_gpa": 25.157, "mean_coordination": 2.771, "mean_bond_length_angstrom": 2.432, "formation_energy_ev_per_atom": -0.097, "static_dielectric_constant": 14.676, "refractive_index": 3.251, "tauc_gap_ev": 0.89, "bulk_modulus_gpa": 21.035, "shear_modulus_gpa": 9.671, "electronic_dielectric_constant": 9.674, "hse06_gap_between_levels_at_gamma_ev": 0.786, "failures": [], "structure_from_the_learned_potential": {"cubic_cell_side_angstrom": 13.744, "positions_angstrom": {"As": [[8.262, 2.505, 7.343], [0.724, 12.794, 3.431], [4.045, 5.934, 6.227], [4.985, 7.774, 9.609], [4.491, 12.3, 12.311], [9.789, 2.333, 4.558], [6.124, 8.692, 11.669], [9.383, 4.317, 8.589], [11.805, 3.486, 5.421], [2.188, 12.437, 1.302], [5.732, 0.736, 11.867], [2.911, 2.138, 7.793], [13.279, 10.736, 3.956], [6.226, 2.675, 8.699], [11.772, 2.378, 11.42], [10.167, 8.784, 12.462], [4.929, 0.631, 8.094], [9.885, 11.76, 10.33]], "Ge": [[8.247, 11.332, 6.611], [1.198, 8.784, 7.908], [12.662, 6.793, 3.447], [0.423, 4.793, 11.691], [1.811, 12.961, 5.811], [5.318, 9.297, 1.254], [10.218, 0.99, 8.222], [9.427, 0.51, 13.256], [2.683, 0.007, 11.489], [12.233, 2.687, 0.993], [2.393, 6.556, 8.094], [10.527, 5.281, 6.638], [8.036, 7.777, 7.457], [3.603, 3.83, 3.515], [5.502, 0.447, 5.719], [2.897, 11.061, 9.307], [7.14, 6.855, 12.911], [10.929, 11.554, 3.809], [13.389, 9.59, 1.775], [7.138, 3.25, 13.691], [4.685, 3.669, 7.006], [13.384, 10.902, 10.759], [9.896, 2.616, 2.16], [5.698, 6.86, 3.646], [12.478, 6.594, 7.42], [5.691, 10.907, 3.988], [11.738, 8.445, 9.009], [11.068, 9.099, 1.075], [11.056, 0.218, 4.523], [1.127, 2.669, 0.8]], "Se": [[5.064, 11.438, 10.15], [0.449, 5.097, 8.153], [10.121, 10.256, 5.666], [12.957, 0.919, 3.234], [11.826, 13.693, 6.733], [7.167, 7.76, 1.469], [4.699, 5.259, 2.05], [8.523, 12.26, 12.322], [11.827, 0.578, 13.389], [5.558, 2.811, 4.829], [4.006, 12.912, 4.384], [9.433, 6.497, 12.517], [6.599, 9.607, 6.893], [3.525, 5.941, 10.152], [1.466, 12.98, 9.525], [3.083, 10.19, 7.155], [9.354, 8.627, 9.229], [4.053, 8.835, 3.219], [2.065, 4.495, 13.518], [2.61, 1.931, 2.517], [0.678, 7.476, 2.034], [12.434, 10.651, 8.474], [8.72, 2.458, 12.075], [12.306, 8.249, 11.417], [12.891, 4.433, 3.464], [8.822, 0.513, 1.782], [8.326, 12.624, 8.647], [1.734, 1.651, 5.804], [11.377, 13.644, 10.133], [0.359, 2.348, 10.918], [2.202, 5.017, 4.985], [5.981, 11.505, 1.556], [4.144, 8.709, 13.029], [11.984, 4.417, 13.019], [5.962, 4.868, 12.429], [3.805, 2.008, 11.024], [13.258, 7.882, 5.578], [1.121, 10.606, 0.21], [1.211, 0.327, 13.416], [6.572, 6.272, 8.57], [5.639, 1.462, 0.404], [8.973, 6.754, 5.541], [8.2, 4.271, 1.792], [1.68, 9.35, 10.448], [7.611, 13.118, 5.084], [9.878, 11.054, 1.738], [10.537, 7.254, 2.481], [11.488, 3.15, 8.808]]}}, "structure_relaxed_by_dft": {"cubic_cell_side_angstrom": 13.796, "positions_angstrom": {"As": [[8.348, 2.693, 7.312], [0.7, 12.816, 3.309], [4.112, 5.892, 6.124], [4.879, 7.704, 9.602], [4.757, 12.25, 12.182], [9.73, 2.396, 4.523], [6.036, 8.637, 11.668], [9.393, 4.41, 8.797], [11.647, 3.514, 5.656], [2.02, 11.91, 1.02], [5.917, 0.673, 11.731], [2.966, 2.166, 7.727], [13.204, 10.834, 3.944], [6.275, 2.655, 8.645], [12.028, 2.543, 11.396], [10.024, 8.748, 12.649], [4.932, 0.628, 8.004], [10.056, 11.817, 10.392]], "Ge": [[8.256, 11.499, 6.714], [1.145, 8.742, 8.044], [12.565, 6.768, 3.663], [0.475, 5.139, 11.686], [1.786, 12.978, 5.688], [5.309, 9.278, 1.247], [10.053, 1.113, 8.543], [9.726, 0.572, 13.348], [2.829, 13.643, 11.559], [12.451, 2.778, 1.013], [2.443, 6.522, 8.048], [10.507, 5.395, 6.848], [8.051, 7.889, 7.543], [3.612, 3.798, 3.417], [5.489, 0.45, 5.63], [2.955, 10.947, 9.294], [7.047, 6.78, 12.895], [10.867, 11.68, 3.891], [13.19, 9.499, 1.867], [7.282, 3.197, 13.672], [4.803, 3.63, 6.898], [13.44, 11.386, 10.659], [10.059, 2.71, 2.109], [5.663, 6.92, 3.951], [12.529, 6.641, 7.594], [5.676, 10.925, 4.0], [11.745, 8.489, 9.222], [10.868, 8.965, 1.264], [11.064, 0.306, 4.639], [1.315, 2.949, 0.321]], "Se": [[5.17, 11.402, 9.965], [0.493, 5.073, 8.081], [10.16, 10.427, 5.834], [13.058, 0.928, 3.379], [11.645, 0.084, 6.914], [7.181, 7.791, 1.319], [4.781, 5.403, 2.213], [8.793, 12.381, 12.397], [12.082, 0.637, 13.556], [5.654, 2.758, 4.724], [3.99, 12.951, 4.293], [9.358, 6.439, 12.506], [6.61, 9.712, 6.958], [3.599, 5.717, 10.04], [1.591, 12.964, 9.547], [2.895, 10.249, 7.073], [9.369, 8.874, 9.258], [4.039, 8.886, 3.253], [2.041, 5.12, 13.609], [2.69, 2.068, 2.2], [0.541, 7.469, 2.256], [12.651, 10.579, 8.43], [8.979, 2.517, 12.116], [12.213, 8.384, 11.643], [12.928, 4.444, 3.829], [8.986, 0.552, 1.782], [8.331, 12.82, 8.744], [1.71, 1.615, 5.78], [11.769, 13.412, 10.344], [0.601, 2.629, 10.971], [2.247, 4.893, 5.016], [5.962, 11.502, 1.572], [4.074, 8.772, 13.068], [12.029, 4.479, 12.912], [5.914, 4.743, 12.502], [3.865, 1.884, 11.014], [13.108, 7.979, 5.685], [0.374, 10.541, 0.005], [1.414, 13.787, 13.459], [6.636, 6.318, 8.621], [5.897, 1.277, 0.233], [9.012, 6.849, 5.653], [8.138, 4.187, 1.814], [1.894, 9.19, 10.452], [7.592, 13.155, 5.055], [9.664, 10.913, 1.974], [10.49, 6.952, 2.491], [11.617, 3.456, 9.085]]}}, "run_times": ["melt and quench on a learned NEP in LAMMPS, and an anneal on PET-MAD-S 1.6, 6 runs (96 to 104 atoms): 944 to 1,083 s each on 4 vCPUs (AMD EPYC).", "r²SCAN+rVV10 relaxation in VASP, 6 runs (96 to 104 atoms): 519 to 1,645 s each on 16 vCPUs (AMD EPYC, Intel Xeon).", "r²SCAN response to a field in VASP, 4 runs (96 to 104 atoms): 1,983 to 3,139 s each on 16 vCPUs (AMD EPYC).", "r²SCAN+rVV10 force constants in VASP, 4 runs (96 to 104 atoms): 360 to 1,932 s each on 16 vCPUs (AMD EPYC, Intel Xeon).", "r²SCAN+rVV10 elastic constants in VASP, 6 runs (96 to 104 atoms): 647 to 1,002 s each on 16 vCPUs (AMD EPYC, Intel Xeon).", "HSE06 levels in VASP, 4 runs (96 to 104 atoms): 138 to 242 s each on 16 vCPUs (AMD EPYC, Intel Xeon).", "r²SCAN optical spectrum in VASP, 4 runs (96 to 104 atoms): 487 to 743 s each on 16 vCPUs (AMD EPYC, Intel Xeon)."]}